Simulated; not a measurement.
{"formula": "Mn3Cr(PO4)6", "space_group": "R3", "property": "surface energy and band edges", "of": {"face": "(0 0 0 1)", "terminations": ["3 O, with Cr at 0.13 Å beneath it as cut", "3 O, with Mn at 0.10 Å beneath it as cut"]}, "method": {"name": "r²SCAN on a slab, with HSE06 for the band edges that are marked so", "program": "dft"}, "notes": ["The cut breaks 5.3 Cr–O (1.83 Å) and 5.3 Mn–O (1.86 Å) bonds per nm², for the two new faces together.", "The slab's two sides differ, so its energy and stress are their means, and any pair of numbers is in the order of the terminations.", "In r²SCAN+U (U = 1.7 eV on Mn and 1 eV on Cr) the crystal has a gap of 0.41 eV. Here it's relaxed and cut without the U, which our slabs keep only for closed shells, or for magnets with a clear gap. The slab's d or f electrons may still have settled in other orbitals than the crystal's, which isn't checked directly.", "The slab is bare and stoichiometric. A learned potential (PET-OMat) chose its cut and starting positions, from which r²SCAN relaxed it, with its middle held.", "The remaining notes are on the crystal's structure and ground state.", "r²SCAN can choose the wrong magnetic order, or give one to a crystal that really has none."], "caution": "Some of these results are doubtful; see the notes after them.", "values": {"mean_surface_energy_J_per_m2": null, "ionisation_energy_eV": null, "electron_affinity_eV": null}, "structure": {"cell": {"a": 8.094, "c": 21.316}, "sites": [["Mn", "3a", 0, 0, 0], ["Mn", "3a", 0, 0, 0.2155], ["Mn", "3a", 0, 0, 0.508], ["Cr", "3a", 0, 0, 0.7214], ["P", "9b", 0.0003, 0.7219, 0.1116], ["P", "9b", 0.0019, 0.2857, 0.6092], ["O", "9b", 0.0004, 0.81, 0.0489], ["O", "9b", 0.0293, 0.1969, 0.9486], ["O", "9b", 0.0842, 0.2166, 0.5571], ["O", "9b", 0.0913, 0.2224, 0.2651], ["O", "9b", 0.1485, 0.4821, 0.3382], ["O", "9b", 0.1617, 0.6821, 0.437], ["O", "9b", 0.1974, 0.75, 0.1234], ["O", "9b", 0.2017, 0.7518, 0.8313]], "relaxed_in": "r²SCAN", "starting_structure": "a calculated one from the Alexandria database", "slab": {"atoms": 102, "thickness_A": 21.3, "surface_cell": {"a": 8.09, "b": 8.09, "gamma": 120.0}}}, "ground_state": {"method": "r²SCAN", "program": "dft", "energy_above_hull_meV_per_atom": 61, "magnetic_order": "ferrimagnetic"}, "notes_on_the_results": {"notes": ["Those differ slightly, which adds to the error of any difference between the runs, and can by itself fail a check.", "The slab, or the cell that it's set against, may not have kept the crystal's state of spins and orbitals. So its figures are unreliable, and none is given as a value.", "The remaining notes are on the crystal's structure and ground state.", "Without a U, the gap in r²SCAN of a compound with moments on an open d shell can be several times too narrow."], "on_the_method": {"known_error": "None applies, since it gives no value."}}, "run_times": {"this_property": ["The learned potential PET-OMat, first guess at the structure, which DFT may not use (34 atoms): 10 s on 4 vCPUs (Intel Xeon).", "The learned potential PET-OMat, screening and relaxations of candidate slabs, 5 runs: from 7 s (at most 96 atoms) to 12 min (at most 200 atoms, 11 faces) on 16 vCPUs, summing to 26 min.", "r²SCAN single point, 20 runs (spin-polarised): from 47 s (34 atoms, 96 k-points) to 18 min (102 atoms, 49 k-points, cell with vacuum) on 16 vCPUs, summing to 2.1 h.", "r²SCAN single point, 4 runs (170 atoms, 35 k-points, spin-polarised, cell with vacuum): 17 to 46 min each on 32 vCPUs, summing to 2.0 h.", "r²SCAN relaxation in a fixed cell, 10 runs (spin-polarised, cell with vacuum): from 4.4 min (68 atoms, 25 k-points, 5 steps) to 35 min (102 atoms, 20 k-points, 12 steps) on 16 vCPUs, summing to 2.4 h.", "r²SCAN relaxation in a fixed cell, 2 runs (170 atoms, 20 k-points, spin-polarised, cell with vacuum): 18 min (9 steps) and 23 min (10 steps) on 32 vCPUs (Intel Xeon).", "r²SCAN single point with band energies, 3 runs (spin-polarised, cell with vacuum): from 8.7 min (102 atoms, 49 k-points, bands at 20 k-points) to 19 min (170 atoms, 35 k-points, bands at 17 k-points) on 32 vCPUs, summing to 46 min.", "r²SCAN single point with band energies, 3 runs (spin-polarised): from 12 s (34 atoms, 25 k-points, bands at 1 k-point) to 13 min (102 atoms, 49 k-points, bands at 20 k-points, cell with vacuum) on 16 vCPUs (AMD EPYC), summing to 14 min.", "HSE06 single point with band energies (34 atoms, 25 k-points, bands at 3 k-points, spin-polarised): 2.3 min on 16 vCPUs (AMD EPYC).", "HSE06 single point, 2 runs (68 atoms, 9 k-points, spin-polarised, cell with vacuum): 11 to 12 min each on 16 vCPUs (AMD EPYC).", "HSE06 single point (102 atoms, 6 k-points, spin-polarised, cell with vacuum): 20 min on 32 vCPUs (Intel Xeon).", "r²SCAN single point (102 atoms, 35 k-points, spin-polarised, cell with vacuum): 28 min on 32 vCPUs (AMD EPYC).", "r²SCAN single point (102 atoms, 6 k-points, spin-polarised, cell with vacuum): 16 min on 16 vCPUs (Intel Xeon).", "HSE06 single point, with its SCF unconverged, 2 runs (102 atoms, 6 k-points, spin-polarised, cell with vacuum): 19 min to 1.7 h each on 32 vCPUs.", "Together these used 293 vCPU-hours.", "These runs were for 4 cuts of its faces together."]}}